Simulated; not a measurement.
{"formula": "NaV(HPO4)2", "space_group": "C2/c", "property": "effective masses", "method": {"name": "r²SCAN+U without spin–orbit coupling or phonons, as the bare bands' conductivity masses, averaged over each edge's carriers at 300 K", "program": "The DFT code and BoltzTraP2 26.3.1"}, "notes": ["A carrier's mass is the harmonic mean over directions.", "The distance to the next band is the least at one k-point, among the states within 0.1 eV of the edge.", "The moments are held in their order, which a real crystal may have lost at 300 K. Another order, even of nearly the same energy, can halve or double a heavy mass.", "Values are capped at 50 mₑ. A heavier mass is only rough, and the interpolation's noise can make it far too light.", "These masses can depend strongly on the U, and with the same U two codes differed by a quarter in one of our tests. Real carriers in such a crystal may hop as small polarons, which are left out.", "The remaining notes are on the crystal's structure and ground state.", "In our tests on oxides, the gap in r²SCAN with a U missed measured ones by 0.5 eV on average, and was about as often too wide as too narrow.", "r²SCAN+U can choose the wrong magnetic order, or give one to a crystal that really has none."], "caution": "Some of these results are doubtful; see the notes after them.", "values": {"electron_mass_mₑ": "over 50", "electron_masses_by_direction_mₑ": {"at 19° from a": 49, "at 19° from the normal to the ab plane": "over 50", "along b": "over 50"}, "electron_density_of_states_mass_mₑ": 16, "effective_density_of_conduction_states_at_300_K_per_cm3": 1.6e+21, "distance_to_the_next_conduction_band_of_its_spin_eV": 0.0, "hole_mass_mₑ": 19, "hole_masses_by_direction_mₑ": {"along c": 6.6, "normal to the bc plane": "over 50", "along b": "over 50"}, "hole_density_of_states_mass_mₑ": 14, "effective_density_of_valence_states_at_300_K_per_cm3": 1.3e+21, "distance_to_the_next_valence_band_of_its_spin_eV": 0.0}, "structure": {"cell": {"a": 7.909, "b": 9.804, "c": 8.562, "beta": 107.93}, "sites": [["Na", "4c", 0.25, 0.25, 0], ["V", "4e", 0, 0.1465, 0.25], ["H", "8f", 0.1889, 0.4824, 0.5514], ["P", "8f", 0.2209, 0.0993, 0.6428], ["O", "8f", 0.0606, 0.1475, 0.5049], ["O", "8f", 0.1467, 0.4811, 0.4293], ["O", "8f", 0.1752, 0.0008, 0.7637], ["O", "8f", 0.1815, 0.2829, 0.2491]], "relaxed_in": "r²SCAN+U (U = 1 eV on V)", "starting_structure": "a calculated one from the Open Quantum Materials Database"}, "ground_state": {"method": "r²SCAN+U", "program": "dft", "energy_above_hull_meV_per_atom": 3, "magnetic_order": "antiferromagnetic"}, "notes_on_the_results": {"notes": ["Electrons: 48.6 mₑ at 19° from a, 93 at 19° from the normal to the ab plane and 120 along b, with a harmonic mean of 75. Their density-of-states mass, with all bands and valleys, is 16.2 mₑ. At the edge's own wavevector, the next band of its spin lies 0.03 eV higher. Among the states within 0.1 eV of the edge, that vertical distance falls to zero.", "Holes: 6.61 mₑ along c, 250 normal to the bc plane and 420 along b, with a harmonic mean of 19.0. Their density-of-states mass, with all bands and valleys, is 13.6 mₑ. At the edge's own wavevector, the next band of its spin lies 0.22 eV lower. Among the states within 0.1 eV of the edge, that vertical distance falls to zero.", "The gap of these bands, 1.77 eV, is well under HSE06's, 3.37, but HSE06 can overstate the gaps of such compounds, so either may be the nearer.", "The magnetic cell is twice as large as the crystal's primitive cell. That folds the bands, so the next band can be the same one, brought from another wavevector."], "on_the_method": {"known_error": "We have no test on magnets or on bands as narrow as its electrons' and holes', whose masses depend strongly on the functional and the U, and whose real carriers often hop as small polarons."}}, "run_times": {"this_property": ["r²SCAN+U single point with band energies, 6 runs (56 atoms, 64 k-points, spin-polarised): from 36 s (bands at 32 k-points) to 6.2 min (bands at 320 k-points) on 16 vCPUs, summing to 19 min.", "BoltzTraP2, band interpolation and Boltzmann transport (56 atoms, 12 bands, 182 irreducible k-points): 6 s on 4 vCPUs (AMD EPYC).", "Together these used 5.0 vCPU-hours."]}}